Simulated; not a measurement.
{"material": "amorphous Si₈₈H₁₂ at 2.167 g/cm³", "family": "covalent amorphous films", "design": {"base": "Si", "second": "H", "second_percent": 12, "third": null, "third_percent": 0, "fourth": null, "fourth_percent": 0, "packing": 95}, "nominal_atomic_percent": {"H": 12.0, "Si": 88.0}, "method": "One cell of this glass, which learned potentials quenched from the melt and DFT then relaxed. One cell's values scatter about the glass's. Springs hindered gas molecules from forming while it was hot, and where there is Si they also hinder any O from bonding to C or H. The density is an input. So fast a quench leaves far more dangling bonds than a real film has, and the composition may really crystallise or unmix. VASP then calculated the cells in r²SCAN+rVV10 at one k-point, without spin. A cell counts as relaxed if no force is over 0.15 eV/Å. A learned potential proposes how the ions follow a strain or a field, and directions in which it slides are pinned. That can leave one cell's modulus a fifth too high. The moduli are Voigt's averages, an upper bound. Neighbours are counted within 0.4 Å of the sum of their covalent radii but not across four-membered rings, and their means are over the atoms other than hydrogen. The mean bond length averages each kind of bond's median, and leaves out bonds to hydrogen. The formation energy is from the elements' crystals and molecules, whose runs had their own cutoff and k-meshes, with no correction. The electrons' responses are plain r²SCAN's. The spectrum is of independent electrons on a finer mesh, with the empty bands raised by HSE06's shift. The index is at 633 nm, from ε∞ in a finite field, with that spectrum's dispersion. A defect's absorption can pull a cell's index below √ε∞.", "check_against_measurements": {"summary": "Against measurements on deposited films, at their measured densities, this method's mean error, and its root-mean-square error in a change, were: Young's modulus 15% high and 31% (9 cases, and 4 with no value); index 31% high and 76% (10 cases, and 7 with no value); dielectric constant κ 4% low and 23% (13 cases, and 1 with no value). Over amorphous materials of all sorts, they were 1% high and 2% for 50 bond lengths, and 1% high and 13% for 53 coordination numbers. The index did no better than predicting no change. No formation energy or thermal conductivity was compared.", "properties": {"Young's modulus": {"bar": "missed, with an error in a change of 31%, against a bar of 22% and 143% for predicting no change", "least_change_taken_as_resolved": "37%"}, "dielectric constant κ": {"bar": "missed, with an error in a change of 23%, against a bar of 15% and 40% for predicting no change", "least_change_taken_as_resolved": "27%"}, "mean bond length": {"bar": "missed, with an error in a change of 2.7% among films, against a bar of 2% and 22% for predicting no change", "least_change_taken_as_resolved": "4%"}, "mean coordination number": {"bar": "missed, with an error in a change of 13% (15% among films), against a bar of 10% and 69% for predicting no change", "least_change_taken_as_resolved": "17%"}}, "failed": {"refractive index": "an error in a change of 76%, against a bar of 3.5% and 18% for predicting no change"}}, "doubts": ["Its gap in r²SCAN is under 0.25 eV on the spectrum's finer mesh, and defect levels often inflate such a cell's ε∞, which here is 13.4."], "atoms_in_the_cell": {"H": 12, "Si": 94}, "density_g_per_cm3": 2.167, "youngs_modulus_gpa": 101.731, "mean_coordination": 3.979, "mean_bond_length_angstrom": 2.369, "formation_energy_ev_per_atom": 0.254, "pressure_gpa": -0.995, "static_dielectric_constant": 14.266, "refractive_index": 4.145, "bulk_modulus_gpa": 62.499, "shear_modulus_gpa": 41.397, "electronic_dielectric_constant": 13.412, "hse06_gap_between_levels_at_gamma_ev": 0.444, "failures": [], "structure_from_the_learned_potential": {"cubic_cell_side_angstrom": 12.667, "positions_angstrom": {"H": [[9.16, 8.097, 10.561], [5.09, 10.284, 1.672], [6.136, 4.52, 4.465], [7.318, 6.784, 0.745], [8.988, 7.248, 1.457], [10.652, 4.298, 0.328], [8.452, 4.125, 4.662], [7.844, 6.386, 4.258], [10.293, 3.359, 3.136], [1.852, 0.068, 0.251], [4.596, 10.857, 12.047], [4.22, 4.705, 9.365]], "Si": [[11.34, 3.153, 12.329], [4.481, 4.157, 10.741], [10.019, 6.104, 8.904], [11.865, 7.428, 9.614], [7.206, 4.438, 7.673], [6.168, 2.55, 10.516], [9.873, 2.61, 10.582], [9.287, 10.506, 4.754], [4.297, 11.237, 7.333], [5.645, 0.331, 11.029], [2.87, 2.832, 11.695], [9.905, 0.109, 4.58], [6.055, 8.914, 4.308], [7.563, 0.654, 8.049], [1.728, 5.411, 1.682], [2.751, 8.593, 0.484], [10.76, 3.144, 6.615], [7.346, 9.648, 8.574], [0.763, 3.974, 11.578], [3.37, 0.5, 6.335], [8.617, 9.949, 12.574], [3.413, 3.524, 4.493], [1.96, 10.347, 4.819], [2.57, 12.152, 1.426], [2.503, 10.317, 8.483], [4.812, 6.14, 11.861], [0.443, 10.786, 11.388], [7.434, 1.8, 2.105], [4.236, 2.846, 0.952], [4.408, 1.335, 4.376], [11.387, 10.532, 7.847], [1.855, 11.998, 9.982], [0.557, 6.354, 11.277], [6.408, 6.963, 10.38], [3.102, 7.435, 5.772], [9.519, 7.274, 6.797], [5.926, 6.172, 6.758], [6.119, 2.487, 8.243], [1.123, 1.187, 6.485], [0.515, 1.87, 2.691], [8.152, 1.13, 5.802], [0.515, 3.313, 9.346], [12.16, 10.788, 2.027], [3.992, 10.463, 0.687], [9.392, 0.462, 9.675], [7.831, 8.758, 10.728], [6.263, 0.222, 0.751], [2.966, 7.264, 2.32], [11.615, 11.995, 0.039], [5.133, 7.008, 3.086], [9.354, 9.622, 7.022], [2.45, 3.365, 2.381], [0.803, 9.822, 6.917], [7.925, 3.646, 11.456], [7.947, 11.477, 1.531], [7.969, 5.343, 9.791], [11.935, 7.31, 0.392], [3.464, 0.963, 10.351], [9.9, 8.361, 1.082], [4.341, 0.796, 2.015], [6.62, 0.664, 4.142], [11.479, 0.981, 6.049], [4.168, 9.584, 5.62], [5.606, 7.886, 8.397], [10.664, 9.358, 3.114], [2.331, 4.043, 8.014], [1.562, 3.46, 5.937], [8.555, 3.442, 5.985], [4.918, 5.352, 4.768], [11.15, 0.12, 8.182], [11.599, 6.7, 5.861], [11.507, 1.356, 1.1], [3.356, 8.186, 9.139], [3.812, 2.048, 8.139], [0.565, 0.969, 8.811], [6.592, 3.726, 0.957], [9.961, 11.252, 11.185], [12.177, 4.479, 5.419], [2.406, 6.493, 7.786], [11.727, 3.774, 3.258], [9.502, 0.647, 2.245], [10.929, 3.873, 8.813], [12.092, 7.629, 3.831], [2.815, 7.289, 11.272], [7.507, 7.249, 5.435], [1.675, 8.174, 4.021], [11.489, 9.764, 10.026], [6.117, 6.031, 1.179], [0.341, 7.546, 7.515], [6.131, 11.664, 8.839], [7.209, 10.927, 3.694], [0.586, 9.282, 0.572], [1.081, 12.08, 3.235], [12.233, 5.892, 2.257]]}}, "structure_relaxed_by_dft": {"cubic_cell_side_angstrom": 12.667, "positions_angstrom": {"H": [[9.177, 8.052, 10.634], [5.046, 10.22, 1.797], [6.286, 4.413, 4.384], [7.254, 6.878, 0.753], [8.967, 7.213, 1.392], [10.622, 4.323, 0.314], [8.489, 4.17, 4.69], [7.883, 6.449, 4.175], [10.306, 3.35, 3.137], [1.878, 0.041, 0.199], [4.643, 10.79, 12.138], [4.172, 4.68, 9.445]], "Si": [[11.357, 3.181, 12.34], [4.446, 4.093, 10.812], [10.02, 6.115, 8.888], [11.87, 7.468, 9.61], [7.22, 4.428, 7.693], [6.182, 2.551, 10.524], [9.879, 2.615, 10.592], [9.265, 10.507, 4.739], [4.301, 11.264, 7.36], [5.656, 0.326, 11.035], [2.836, 2.757, 11.767], [9.921, 0.11, 4.56], [6.038, 8.88, 4.327], [7.571, 0.646, 8.03], [1.736, 5.382, 1.495], [2.757, 8.541, 0.56], [10.805, 3.166, 6.607], [7.363, 9.628, 8.56], [0.799, 4.002, 11.647], [3.371, 0.502, 6.339], [8.587, 9.947, 12.54], [3.438, 3.513, 4.484], [1.946, 10.423, 4.751], [2.569, 12.157, 1.406], [2.502, 10.335, 8.502], [4.785, 6.106, 11.867], [0.461, 10.783, 11.411], [7.444, 1.817, 2.124], [4.27, 2.819, 0.973], [4.395, 1.316, 4.366], [11.391, 10.528, 7.851], [1.843, 11.997, 9.993], [0.558, 6.357, 11.232], [6.365, 6.948, 10.365], [2.681, 7.762, 5.954], [9.538, 7.263, 6.78], [5.963, 6.146, 6.717], [6.117, 2.476, 8.243], [1.13, 1.187, 6.482], [0.546, 1.907, 2.667], [8.178, 1.142, 5.795], [0.514, 3.294, 9.421], [12.117, 10.781, 2.008], [3.986, 10.422, 0.763], [9.394, 0.471, 9.663], [7.832, 8.72, 10.712], [6.265, 0.239, 0.756], [2.936, 7.174, 2.384], [11.605, 12.0, 0.009], [5.109, 6.975, 3.13], [9.356, 9.611, 7.013], [2.468, 3.41, 2.375], [0.843, 9.885, 6.889], [7.93, 3.654, 11.471], [7.939, 11.47, 1.517], [7.976, 5.355, 9.81], [11.907, 7.327, 0.333], [3.466, 0.931, 10.381], [9.861, 8.345, 1.021], [4.346, 0.768, 2.015], [6.616, 0.675, 4.162], [11.486, 0.989, 6.027], [4.144, 9.643, 5.632], [5.613, 7.874, 8.357], [10.609, 9.349, 3.072], [2.313, 3.994, 8.046], [1.59, 3.47, 5.934], [8.591, 3.458, 5.999], [5.066, 5.218, 4.726], [11.157, 0.124, 8.155], [11.625, 6.724, 5.837], [11.521, 1.359, 1.089], [3.372, 8.197, 9.161], [3.807, 2.023, 8.168], [0.566, 0.966, 8.804], [6.605, 3.754, 0.99], [9.941, 11.262, 11.165], [12.223, 4.511, 5.398], [2.438, 6.436, 7.84], [11.733, 3.809, 3.239], [9.506, 0.639, 2.235], [10.949, 3.874, 8.82], [12.045, 7.627, 3.773], [2.809, 7.291, 11.291], [7.554, 7.249, 5.403], [1.597, 8.243, 3.939], [11.503, 9.781, 10.035], [6.087, 6.061, 1.187], [0.375, 7.553, 7.494], [6.157, 11.654, 8.85], [7.182, 10.919, 3.674], [0.594, 9.27, 0.591], [1.038, 12.111, 3.185], [12.264, 5.904, 2.201]]}}, "run_times": ["melt and quenches on learned NEPs in LAMMPS, and an anneal on PET-MAD-S 1.6, 6 runs (105 to 112 atoms): 2,306 to 4,956 s each on 4 vCPUs (AMD EPYC, Intel Xeon).", "r²SCAN+rVV10 relaxation in VASP, 6 runs (105 to 112 atoms): 217 to 329 s each on 16 vCPUs (AMD EPYC, Intel Xeon).", "r²SCAN response to a field in VASP, 4 runs (106 to 112 atoms): 595 to 1,428 s each on 16 vCPUs (AMD EPYC, Intel Xeon).", "r²SCAN+rVV10 force constants in VASP, 4 runs (106 to 112 atoms): 330 to 478 s each on 16 vCPUs (AMD EPYC, Intel Xeon).", "r²SCAN+rVV10 elastic constants in VASP, 6 runs (105 to 112 atoms): 409 to 830 s each on 16 vCPUs (AMD EPYC, Intel Xeon).", "HSE06 levels in VASP, 4 runs (106 to 112 atoms): 54 to 175 s each on 16 vCPUs (AMD EPYC, Intel Xeon).", "r²SCAN optical spectrum in VASP, 4 runs (106 to 112 atoms): 229 to 437 s each on 16 vCPUs (AMD EPYC, Intel Xeon)."]}